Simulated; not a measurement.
{"formula": "LaY2Mg3Ir3", "space_group": "Amm2", "property": "orbital make-up of the electronic states", "method": {"name": "r²SCAN, with Löwdin's projections of the states", "program": "our DFT code", "known_error": "In our tests on 61 crystals, our DFT code and VASP agreed within 0.05 eV on a centre and 1 point on a share nine times in ten, but another choice of orbitals often changes a share by 10 to 60% of itself, and typically moves a centre by 0.1 eV, or by 0.3 for an early metal's d and 0.7 for a metal's p."}, "notes": ["Our DFT code projects the states on free atoms' orbitals, made orthogonal by Löwdin's method, and our own script averages over energy, so counts and shares are approximate.", "A shell's centre is the mean energy of the middle 80% of its filled states, over all its element's atoms, and its marks are the means around their 10% and 90% points. Its count includes its share of the bonds, so a formally empty shell has one too.", "Energies are from the Fermi level, and states are counted down to −12 eV, or −17 for La 5d and Y 4d. A shell may have gaps between its marks, so its centre is a mean and needn't be a level. Weight in a distant band can pull a mark far out, and the centre too.", "Densities of states are of both spins, and are converged to about 5%, except beside narrow peaks and in dips. Those at the Fermi level are averaged over about 0.1 eV, so beside a steep edge they take in its tail.", "The rest of the states lies in shells that aren't named, such as most elements' outer s, or in no orbital, as between the atoms. Most metals' empty p shells aren't projected on, so their neighbours' counts and shares take in part of that weight.", "The d shells of La and Y are wide enough to take in part of the neighbours' states, so their weight in the filled states and at the Fermi level can be too high.", "The f shell of La is empty in the free atom, so its count is mixed in from other states, and its weight in the filled states and at the Fermi level depends much on the projection.", "These states are calculated without spin–orbit coupling, which would split Ir 5d."], "structure": {"cell": {"a": 4.11, "b": 12.611, "c": 7.329}, "sites": [["La", "2a", 0, 0, 0], ["Y", "4d", 0, 0.205, 0.3797], ["Mg", "2b", 0.5, 0, 0.3465], ["Mg", "4e", 0.5, 0.1228, 0.7011], ["Ir", "2a", 0, 0, 0.5776], ["Ir", "4e", 0.5, 0.1698, 0.082]], "relaxed_in": "r²SCAN", "starting_structure": "a calculated one from the Open Quantum Materials Database"}, "values": {"filled_shells": {"La 5d": {"electrons_per_atom": 2.5, "centre_eV": -2.63, "lower_mark_eV": -4.3, "upper_mark_eV": -0.6}, "La 4f": {"electrons_per_atom": 0.2, "centre_eV": -1.9, "lower_mark_eV": -3.1, "upper_mark_eV": -0.5}, "Y 4d": {"electrons_per_atom": 2.1, "centre_eV": -2.54, "lower_mark_eV": -4.2, "upper_mark_eV": -0.6}, "Ir 5d": {"electrons_per_atom": 8.4, "centre_eV": -2.37, "lower_mark_eV": -3.3, "upper_mark_eV": -1.5}}, "states_at_the_fermi_level_per_eV_per_atom": 0.51, "mean_states_per_eV_per_atom_in_ranges_from_the_fermi_level": {"−1.5 to 0 eV": 0.42, "−0.3 to 0 eV": 0.38, "0 to 0.3 eV": 0.51, "0 to 1.5 eV": 0.7}, "shares_at_the_fermi_level_percent": {"Y 4d": 29, "Ir 5d": 19, "La 5d": 17, "La 4f": 2, "the rest": 33}, "states_at_the_fermi_level_per_eV_per_atom_of_its_element": {"La 5d": 0.78, "La 4f": 0.083, "Y 4d": 0.67, "Ir 5d": 0.3}}, "ground_state": {"method": "r²SCAN", "program": "our DFT code", "energy_above_hull_meV_per_atom": 14, "magnetic_order": "none"}, "notes_on_the_results": {"notes": ["Within 1.5 eV of the Fermi level the density of states, per eV and atom and averaged over about 0.1 eV, is highest (0.84) at +1.30 eV. Within 1.5 eV of the Fermi level it is lowest (0.28) at −0.65 eV."]}, "run_times": {"this_property": ["Our DFT code, r²SCAN single point with density of states (9 atoms, 324 k-points, 1,936-point k-mesh for the density of states): 46 s on 16 vCPUs (AMD EPYC)."]}}